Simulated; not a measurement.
{"formula": "GaSe2", "space_group": "P-1", "property": "relaxed structure and formation energy", "method": {"name": "r²SCAN+rVV10", "program": "dft", "known_error": "On layered crystals in our tests, it missed measured formation enthalpies by 0.08 eV per atom and volumes by 1.9% on average. Its competing phases and elements may have used any of our builds. Put on one zero, their energies agreed within 0.13 meV per atom in nine of ten, but about one magnetic run in fifty ended in another state."}, "notes": ["The hull is built from a list of measured and predicted phases of these elements, in the same method. Most of those were relaxed by a learned potential and then loosely by DFT, which in a few left the potential's cell as it was.", "A label such as Se1 counts that element's sites, in the structure's order.", "The formation energy is relative to α-Ga and trigonal Se."], "caution": "Some of these results are doubtful; see the notes after them.", "structure": {"cell": {"a": 3.841, "b": 6.063, "c": 6.974, "alpha": 71.7, "beta": 86.9, "gamma": 84.01}, "sites": [["Ga", "2i", 0.2142, 0.1359, 0.1177], ["Se", "2i", 0.0925, 0.1928, 0.4316], ["Se", "2i", 0.2927, 0.7246, 0.1118]], "relaxed_in": "r²SCAN+rVV10", "before_relaxation": {"source": "a calculated one from the Alexandria database", "space_group": "P-1", "cell": {"a": 3.913, "b": 6.384, "c": 7.446, "alpha": 71.27, "beta": 80.99, "gamma": 84.29}, "sites": [["Ga", "2i", 0.1988, 0.1249, 0.1162], ["Se", "2i", 0.0982, 0.1841, 0.418], ["Se", "2i", 0.2621, 0.7338, 0.1027]]}}, "values": {"formation_energy_eV_per_atom": -0.48, "energy_above_hull_meV_per_atom": 99, "cohesive_energy_eV_per_atom": 3.29, "band_gap_eV": 0.84, "gap_is_direct": false, "least_direct_gap_eV": 0.89, "density_g_per_cm3": 4.93, "volume_Å3_per_atom": 25.56, "magnetic_order": "none", "dimensions_of_bonding": 2, "is_polar": false, "nearest_neighbours_Å": {"Ga–Se": 2.34}, "neighbours": {"Ga": "4 Se (1 at 2.34, 1 at 2.45 and 2 at 2.49 Å) [GaSe₄ tetrahedron, angles 97 to 126°]", "Se1": "1 Ga at 2.34 Å and 1 Se at 2.40 Å (Ga–Se–Se 91°)", "Se2": "3 Ga (1 at 2.45 and 2 at 2.49 Å)"}, "shortest_distances_of_other_pairs_Å": {"Ga–Ga": 3.27}, "lowest_mixture_of_other_formulas": [{"formula": "Ga2Se3", "space_group": "Cc", "share_of_atoms": 0.833, "formation_energy_eV_per_atom": -0.694, "structure_is_from": "the Materials Project"}, {"formula": "Se", "share_of_atoms": 0.167}], "energy_above_that_mixture_meV_per_atom": 99}, "notes_on_the_results": {"notes": ["DFT reaches this structure both by itself and after a learned potential has taken the relaxation's first steps. No distortion of lower symmetry was looked for, except any that an order of spins or orbitals brings, so the crystal may be unstable against one.", "Through its 4 Se, Ga shares edges with 2 Ga, and corners with 2 Ga (Ga–Se–Ga 102°).", "The strongest bonds, judged by their lengths, form layers, and the shortest contact between those is Se–Se at 3.43 Å.", "Another structure of this formula, one from the Materials Project in space group I-43m, lies 149 meV per atom above the crystal.", "No moments survive from a start with parallel spins.", "The band gap is indirect, from a point near k = (0.1, −0.23, 0.02) to Γ. The least direct gap lies at Γ. Here k is in the reciprocal axes of the conventional cell.", "At its size, the gap in r²SCAN+rVV10 is typically 20 to 40% too narrow, by our tests, and can be under half the real one."]}, "run_times": {"relaxation_and_ground_state": ["The learned potential PET-MAD, first guess at the structure, which DFT may not use (6 atoms): 14 s on 4 vCPUs (AMD EPYC).", "r²SCAN+rVV10 single point, 2 runs (6 atoms, 60 k-points, spin-polarised): 13 s each on 4 vCPUs (AMD EPYC).", "r²SCAN+rVV10 relaxation, 5 runs (6 atoms): from 8 s (140 k-points, 2 steps) to 25 s (250 k-points, 12 steps) on 16 vCPUs (AMD EPYC), summing to 60 s.", "r²SCAN+rVV10 single point with band energies (6 atoms, 140 k-points, bands at 428 k-points): 12 s on 16 vCPUs (AMD EPYC).", "r²SCAN+rVV10 single point with band energies, 2 runs (6 atoms, 140 k-points): 11 s (bands at 37 k-points) and 12 s (bands at 15 k-points) on 4 vCPUs (AMD EPYC).", "Together these used 23 vCPU-minutes."]}}